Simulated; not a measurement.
{"series": "Loss of Me from MMe2(acac) as a radical, in the gas", "what_changes": "the central atom, M", "about": "These values are gathered from the members' own records, and the series may have further members that aren't given here. A pair of members is compared in the methods that have both. The methods disagree on it if two put it in opposite orders, each by more than any stated margin, and it's otherwise too close to tell if one is within that margin. Signs are counted likewise. A percentage is null where the mean size is within the margin. Agreement between methods doesn't show that they're right.", "quantities": [{"quantity": "the reaction's enthalpy at 298 K, in kJ/mol", "methods_and_checks": ["Single points, in Gaussian bases, on PBE0-D3(BJ) structures, with shared vibrational and spin–orbit terms. CCSD(T) is in a triple-zeta basis, with MP2's correction to quadruple zeta. A member may never have been made. The check that follows covers only the members that are marked as within it. On 36 measured main-group bond enthalpies (nearly all to H, halogens or alkyls, and none of them to Ga or In), ωB97M-V is off by a mean of 10 kJ/mol (3.1%), and passes the marks that were set beforehand."], "members": [{"member": "BMe2(acac)", "ωB97M-V": 229.4, "PBE0-D3(BJ)": 215.7, "r²SCAN-D4": 202.8, "ωB97M(2)": 236.3, "CCSD(T)": 221.2}, {"member": "AlMe2(acac)", "ωB97M-V": 381.8, "PBE0-D3(BJ)": 354.0, "r²SCAN-D4": 341.3, "ωB97M(2)": 372.8, "CCSD(T)": 365.0}, {"member": "GaMe2(acac)", "ωB97M-V": 331.8, "PBE0-D3(BJ)": 321.1, "r²SCAN-D4": 305.0, "ωB97M(2)": 334.8, "CCSD(T)": 334.1}, {"member": "InMe2(acac)", "ωB97M-V": 280.5, "PBE0-D3(BJ)": 267.4, "r²SCAN-D4": 248.6, "ωB97M(2)": 280.3, "CCSD(T)": 276.5}], "agreement": {"margin": 4.0, "all methods": {"on_each_member's_sign": {"agree": 4, "disagree": 0}, "on_each_pair's_order": {"agree": 6, "disagree": 0}}, "PBE0-D3(BJ) against ωB97M-V": {"on_each_member's_sign": {"agree": 4, "disagree": 0}, "on_each_pair's_order": {"agree": 6, "disagree": 0}, "mean_difference": -16.3, "mean_absolute_difference_as_percent_of_the_mean_size": 5.3, "mean_absolute_difference_in_changes_between_members_as_percent_of_their_mean_size": 10.2}, "r²SCAN-D4 against ωB97M-V": {"on_each_member's_sign": {"agree": 4, "disagree": 0}, "on_each_pair's_order": {"agree": 6, "disagree": 0}, "mean_difference": -31.5, "mean_absolute_difference_as_percent_of_the_mean_size": 10.3, "mean_absolute_difference_in_changes_between_members_as_percent_of_their_mean_size": 9.2}, "ωB97M(2) against ωB97M-V": {"on_each_member's_sign": {"agree": 4, "disagree": 0}, "on_each_pair's_order": {"agree": 6, "disagree": 0}, "mean_difference": 0.175, "mean_absolute_difference_as_percent_of_the_mean_size": 1.6, "mean_absolute_difference_in_changes_between_members_as_percent_of_their_mean_size": 10.0}, "CCSD(T) against ωB97M-V": {"on_each_member's_sign": {"agree": 4, "disagree": 0}, "on_each_pair's_order": {"agree": 6, "disagree": 0}, "mean_difference": -6.68, "mean_absolute_difference_as_percent_of_the_mean_size": 2.6, "mean_absolute_difference_in_changes_between_members_as_percent_of_their_mean_size": 12.1}}}, {"quantity": "the length of the bond that breaks, in Å", "methods_and_checks": ["Relaxed in PBE0-D3(BJ), in the DFT code. On 33 measured gas-phase bond lengths, PBE0-D3(BJ) is off by a mean of 0.009 Å (0.5%), and passes the marks that were set beforehand."], "members": [{"member": "BMe2(acac)", "PBE0-D3(BJ)": 1.6}, {"member": "AlMe2(acac)", "PBE0-D3(BJ)": 1.955}, {"member": "GaMe2(acac)", "PBE0-D3(BJ)": 1.952}, {"member": "InMe2(acac)", "PBE0-D3(BJ)": 2.14}]}]}